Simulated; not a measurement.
{"formula": "MoBr3", "space_group": "Pmmn", "property": "relaxed structure and ground state", "method": {"name": "vdW-DF3-opt2", "program": "VASP 6.6.1", "in_general": "The crystal is relaxed with density functional theory in VASP, a plane-wave PAW code, using vdW-DF3-opt2, a nonlocal van der Waals functional, with spin. DFT starts from a learned potential's guess (PET-MAD or PET-OMat) where that lies near the starting structure, and from the starting structure too where the guess goes far. A few collinear magnetic orders are tried wherever a moment survives, and the relaxation keeps the starting symmetry unless such an order lowers it. All this is at 0 K, for perfectly ordered crystals, without zero-point energy, spin–orbit coupling or a Hubbard U. VASP gives the energies, forces and stresses, and our own optimiser moves the atoms and the cell, with the stress corrected for the finite cutoff."}, "structure": {"origin_choice": 2, "cell": {"a": 6, "b": 11.324, "c": 6.549}, "sites": [["Mo", "4f", 0.027, 0.25, 0.2416], ["Br", "2a", 0.25, 0.25, 0.907], ["Br", "2b", 0.25, 0.75, 0.4504], ["Br", "4e", 0.25, 0.0821, 0.4083], ["Br", "4e", 0.25, 0.5959, 0.9122]], "relaxed_in": "vdW-DF3-opt2", "starting_structure": "a measured one from the Crystallography Open Database", "before_relaxation": {"space_group": "Pmmn", "origin_choice": 2, "cell": {"a": 6.077, "b": 11.442, "c": 6.605}, "sites": [["Mo", "4f", 0.0135, 0.25, 0.2461], ["Br", "2a", 0.25, 0.25, 0.9273], ["Br", "2b", 0.25, 0.75, 0.4427], ["Br", "4e", 0.25, 0.0896, 0.4069], ["Br", "4e", 0.25, 0.5955, 0.9082]]}}, "values": {"volume_Å3_per_atom": 27.81, "density_g_per_cm3": 5.01, "formation_energy_eV_per_atom": -0.546, "band_gap_eV": 1.07, "least_direct_gap_eV": 1.14, "magnetic_order": "antiferromagnetic", "net_spin_moment_μB_per_formula_unit": 0.0, "largest_atomic_spin_moment_μB": 1.47}, "measured": ["Measured at 298 K: a = 6.077 Å, b = 11.442 Å and c = 6.605 Å (Merlino et al., Chemistry of Materials, 2004; COD 4000455). The relaxed volume is 3.1% smaller. In the measured cell, the relaxed fractional coordinates put every atom within 0.14 Å of its measured place. One Mo atom's nearest Mo in the measured crystal lies at 2.87 Å, and in the relaxed one those two lie 2.68 Å apart. Either the calculation or the measurement may be at fault, since published coordinates are often much less sure than the cell."], "notes_on_the_results": {"notes": ["Relaxed MoBr₃: space group Pmmn, 16 atoms in the primitive cell, 27.81 Å³ per atom, 5.01 g/cm³", "Neighbours: Mo has 6 Br (3 at 2.57 and 3 at 2.61 Å) and 2 Mo at 2.68 and 3.32 Å [MoBr₆ octahedron, angles 84 to 96°]. Br1 has 2 Mo at 2.57 Å (63° apart). Br2 has 2 Mo at 2.61 Å (79° apart). Br3 has 2 Mo at 2.57 Å (63° apart). Br4 has 2 Mo at 2.61 Å (79° apart).", "The strongest bonds, judged by their lengths, form chains, and the shortest contact between those is Br–Br at 3.73 Å.", "DFT ends in this structure both from the starting structure and from a learned potential's guess.", "Formation energy: −0.546 eV per atom, from bcc Mo (space group Im-3m) and solid Br₂ (space group Cmce).", "Magnetism: antiferromagnetic, with no net moment. Spins are opposed in all of the Mo–Mo pairs at 2.68 Å and in all at 3.32 Å. The spins form alternating (110) layers, 2.4 to 2.9 Å apart. The moments within atomic spheres, whose radii are about 0.4 of each atom's shortest bond and so grow with it, are Mo ±1.47 μB.", "This is the lowest state found from 29 collinear starts. On one structure close to the final one, rougher runs with fewer k-points give the states these energies in meV per Mo, by the share of Mo–Mo pairs that are opposed: this order (all at 2.68 Å, all at 3.32 Å, all at 6.49 Å and none at 6.55 Å), −86; all at 2.68 Å, all at 3.32 Å, none at 6.49 Å and all at 6.55 Å, −86; all at 2.68 Å, all at 3.32 Å, half at 6.49 Å and none at 6.55 Å, −85; all at 2.68 Å, all at 3.32 Å, all at 6.49 Å and all at 6.55 Å, −84; parallel, 0. With each relaxed and with the full k-points, this state lies 61 meV per Mo below the state without moments. The list leaves out further states, from −84 up.", "Band gap (vdW-DF3-opt2): 1.07 eV, indirect, from Γ to the zone-boundary point k = (0.5, 0.5, 0.5). The least direct gap is 1.14 eV, at Γ. Here k is in the reciprocal axes of the conventional cell."]}, "run_times": {"this_calculation": ["VASP, vdW-DF3-opt2 single point, 61 runs: from 36 s (16 atoms, 24 k-points, light settings) to 8.2 min (32 atoms, 12 k-points, spin-polarised, light settings) on 32 vCPUs, summing to 3.1 h.", "The learned potential PET-OMat, finite-difference Hessian to precondition DFT's relaxation, 19 runs: from 7 s to 10 s (both of those: 16 atoms) on 4 vCPUs (Intel Xeon), summing to 2.7 min.", "VASP, vdW-DF3-opt2 relaxation, 19 runs: from 3.9 min (16 atoms, 48 k-points, spin-polarised, 3 steps) to 19 min (16 atoms, 24 k-points, spin-polarised, 8 steps) on 32 vCPUs, summing to 2.7 h.", "VASP, vdW-DF3-opt2 single point with band energies (16 atoms, 48 k-points, bands at 98 k-points, spin-polarised): 7.4 min on 32 vCPUs (AMD EPYC).", "Together these used 188 vCPU-hours."]}}